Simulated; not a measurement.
{"material": "amorphous As₂₇Ge₂₂Te₅₁", "nominal_atomic_percent": {"As": 27.0, "Ge": 22.0, "Te": 51.0}, "how_its_cells_were_made": "A learned potential (a NEP) cooled 6 melts of about 99 atoms (starting temperature 1200 K) at 0.7 K/ps, under 0.3 GPa, and another, PET-MAD, annealed them. VASP, in r²SCAN+rVV10 without spin, then relaxed each glass's atoms and volume at 0 K. The melts were cooled under a load, which was chosen to bring six trial glasses near their measured densities. So fast a quench leaves more disorder than a real glass has, and the composition may really crystallise or unmix.", "cell": "Number 3 of 6. One cell's values scatter about the glass's.", "atoms_in_the_cell": {"As": 28, "Ge": 22, "Te": 52}, "structure": {"method": "A learned potential's quench, last relaxed in r²SCAN+rVV10 by our DFT code.", "cubic_cell_side_angstrom": 14.775, "positions_angstrom": {"As": [[13.04, 0.78, 4.91], [10.0, 2.71, 3.66], [5.72, 12.06, 3.88], [9.09, 14.03, 4.89], [6.83, 4.31, 4.13], [0.65, 5.42, 4.28], [5.56, 7.07, 2.3], [9.24, 12.52, 12.0], [9.88, 5.9, 9.99], [12.85, 13.06, 4.8], [8.26, 4.31, 6.13], [8.51, 0.22, 8.96], [11.47, 11.57, 2.51], [3.84, 8.43, 13.67], [0.7, 0.73, 4.35], [3.04, 11.94, 14.62], [6.66, 4.01, 7.95], [6.72, 10.57, 9.08], [4.39, 6.11, 13.04], [4.25, 11.69, 11.68], [7.94, 7.4, 10.24], [2.26, 2.8, 13.65], [5.02, 9.3, 11.62], [7.37, 11.38, 2.17], [6.99, 13.08, 5.79], [5.53, 12.7, 9.76], [7.58, 2.09, 3.41], [5.42, 9.02, 0.72]], "Ge": [[13.12, 9.28, 14.29], [8.51, 3.94, 9.56], [11.9, 12.0, 12.95], [9.31, 12.78, 2.75], [0.14, 5.96, 11.88], [2.88, 14.13, 1.23], [4.23, 3.46, 2.2], [12.32, 6.25, 2.11], [10.66, 1.58, 1.55], [10.87, 9.79, 10.1], [1.44, 0.84, 10.14], [13.49, 2.91, 12.32], [0.88, 14.7, 6.63], [10.41, 6.58, 7.69], [2.63, 6.41, 11.28], [13.8, 6.46, 5.83], [12.01, 12.97, 0.53], [9.34, 8.7, 11.81], [6.76, 6.13, 12.08], [2.34, 5.96, 7.39], [1.38, 11.1, 5.02], [3.4, 12.73, 8.49]], "Te": [[7.34, 3.58, 11.84], [4.49, 3.29, 4.79], [3.35, 5.84, 1.62], [13.61, 1.24, 7.5], [10.57, 9.42, 1.18], [0.21, 7.68, 0.59], [13.44, 8.17, 11.76], [1.07, 13.17, 3.14], [4.67, 8.46, 4.44], [1.86, 2.51, 1.46], [1.23, 3.86, 6.3], [3.4, 10.41, 1.92], [6.6, 1.41, 7.58], [11.49, 8.93, 7.71], [3.29, 4.68, 9.46], [11.91, 4.79, 6.53], [8.34, 6.92, 6.16], [12.26, 13.95, 11.15], [4.18, 1.02, 13.56], [12.59, 8.2, 4.22], [0.35, 7.63, 7.79], [7.83, 10.46, 13.08], [2.72, 8.83, 10.3], [1.32, 12.86, 10.07], [9.08, 11.73, 9.46], [13.01, 0.44, 1.5], [10.23, 2.13, 8.84], [5.22, 14.27, 2.56], [4.71, 6.87, 6.67], [13.5, 4.05, 3.2], [9.8, 5.1, 2.59], [14.01, 4.21, 10.13], [3.34, 0.33, 7.33], [5.49, 12.61, 13.86], [8.46, 9.21, 3.17], [0.48, 0.95, 12.78], [4.06, 1.0, 10.79], [8.96, 14.54, 0.8], [0.3, 9.05, 3.04], [10.81, 12.76, 6.41], [6.49, 2.69, 1.05], [14.11, 4.74, 14.08], [7.9, 6.78, 14.4], [14.33, 11.75, 14.35], [10.55, 6.95, 13.35], [7.5, 10.61, 6.55], [12.99, 11.34, 10.16], [7.81, 14.74, 11.57], [14.52, 12.29, 6.79], [10.35, 3.55, 14.67], [11.12, 1.88, 12.48], [3.43, 10.9, 6.67]]}}, "density": {"method": "The volume that VASP's r²SCAN+rVV10 gave after the learned potential's quench.", "known_error": "It was about 4% under the measured density in 32 chalcogenide glasses and films.", "g_per_cm3": 5.32}, "thermal_conductivity": {"method": "Calculated by the harmonic theory of Allen and Feldman, in r²SCAN+rVV10 without spin, by our plane-wave PAW DFT code. That relaxed the cell's atoms again at its volume, to 0.003 eV/Å, and found its force constants by perturbation theory, at 300 eV and Γ. They were interpolated to 4×4×4 wavevectors. The long-ranged forces of the Born charges are left out in this cell, where the filled and empty levels at that k-point, which may be a defect's, lie within 0.5 eV, and the levels there are smeared by 0.05 eV. A mode's diffusivity sums its couplings to the others by the heat flux, and we gave that sum's delta function a Gaussian's standard deviation of 0.32 meV, which is four spacings of the lower half of the modes. The modes have Bose–Einstein statistics, and the structure is frozen at every temperature. Anharmonicity, the long free paths of sound waves, any electrons' heat and a film's interfaces are left out.", "known_error": "It usually reads low, and it failed its check on changes. For about 35 chalcogenide glasses and films at room temperature, it gave a median of about 0.75 of the measured value, and 0.6 to 1.15 for eight in ten. Most bulk selenides read about 0.7, as did Ge₂Sb₂Te₅, the best-measured film, while one laboratory's films and two Te-rich glasses mostly read high. It followed the changes among bulk Ge–Ga–Se glasses, but among like tellurides it did worse than assuming none. Other temperatures are unchecked, and many such glasses soften or crystallise below 600 K.", "at_300_k_w_per_m_k": 0.135, "along_x_y_and_z_at_300_k_w_per_m_k": [0.137, 0.126, 0.142], "by_temperature_w_per_m_k": {"100 K": 0.126, "150 K": 0.131, "200 K": 0.133, "250 K": 0.134, "300 K": 0.135, "400 K": 0.136, "500 K": 0.136, "600 K": 0.136}}, "run_times": ["r²SCAN+rVV10 relaxation, perturbation theory and Allen–Feldman sums in our DFT code (102 atoms): 2,491 s on 16 vCPUs (AMD EPYC)."]}